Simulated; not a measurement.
{"formula": "Ba3ZnSi2", "space_group": "P2_1/c", "property": "electronic permittivity and Born charges", "method": {"name": "HSE06 perturbation theory, with the ions held, on the structure from r²SCAN", "program": "dft", "known_error": "In our tests of HSE06 on 19 crystals without moments, the electronic permittivity was typically 2% from the measured one, and at worst 35% too low."}, "notes": ["The structure's stability wasn't tested in HSE06."], "caution": "Some of these results are doubtful; see the notes after them.", "structure": {"cell": {"a": 8.002, "b": 11.314, "c": 10.596, "beta": 109.53}, "sites": [["Ba", "4e", 0.2068, 0.0245, 0.3872], ["Ba", "4e", 0.2463, 0.0638, 0.9784], ["Ba", "4e", 0.29, 0.7234, 0.1869], ["Zn", "4e", 0.2177, 0.1786, 0.6729], ["Si", "4e", 0.0312, 0.7068, 0.3774], ["Si", "4e", 0.4487, 0.0455, 0.7259]], "relaxed_in": "r²SCAN", "starting_structure": "a calculated one from the Alexandria database"}, "values": {"electronic_permittivity": null, "refractive_index": null, "principal_refractive_indices": null, "birefringence": null, "reflectance_below_the_gap": null, "electronic_polarisability_Å3_per_formula_unit": null, "electronic_permittivity_tensor": null, "born_charges_e": null}, "ground_state": {"method": "r²SCAN", "program": "dft", "energy_above_hull_meV_per_atom": 42, "magnetic_order": "none"}, "notes_on_the_results": {"notes": ["Those differ slightly, which adds to the error of any difference between the runs, and can by itself fail a check.", "The numbers that follow are only as calculated, and are too unsure to count as results. The response to a field didn't converge with the k-points of our usual mesh, and no finer one was run.", "Electronic permittivity ε∞, with the ions held: 10.37 along b, and from 8.86 to 11.14 in the plane of a and c, with a mean of 10.12. Well below the gap and above the vibrations, the mean gives a refractive index of 3.182, and the birefringence is 0.362.", "Born charges in e, as means over directions: Ba1 +2.27 (principal values +1.95, +1.99 and +2.87), Ba2 +2.49 (principal values +1.83, +2.74 and +2.91), Ba3 +1.84 (principal values +1.69, +1.71 and +2.12), Zn +0.36 (principal values −0.89, −0.86 and +2.84), Si1 −3.41 (principal values −4.31, −3.04 and −2.87), Si2 −3.56 (principal values −4.48, −3.21 and −2.98).", "Where the gap without exact exchange is narrow or closed, as it is here, HSE06's electronic permittivity can be far off.", "The remaining notes are on the crystal's structure and ground state.", "At its size, the gap in r²SCAN is typically 20 to 40% too narrow, by our tests, and can be under half the real one."]}, "run_times": {"this_property": ["HSE06 single point (24 atoms, 12 k-points): 69 s on 16 vCPUs (Intel Xeon).", "HSE06 DFPT permittivity and Born charges with their ground state (24 atoms, 12 k-points): 65 min on 32 vCPUs (Intel Xeon).", "r²SCAN DFPT permittivity and Born charges with their ground state (24 atoms, 12 k-points): 4.5 min on 16 vCPUs (Intel Xeon).", "r²SCAN DFPT permittivity and Born charges with their ground state (24 atoms, 48 k-points, further k-points of its own for the field's response): 3.9 min on 16 vCPUs (Intel Xeon).", "Together these used 37 vCPU-hours."]}}